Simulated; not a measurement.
{"film": "amorphous Si₄O₅N₂", "guest": "Pd", "charge": "0", "method": "Plane-wave PAW DFT in our DFT code, at Γ, in fixed periodic cells with one added atom of the guest. Many starts were proposed by a learned potential, and r²SCAN found every structure here, with a cutoff of 330 eV, coarse grids and a held total spin. Energies are single points at those structures, with a free spin and the program's search for lower electronic states, in r²SCAN, r²SCAN+rVV10 and PBEsol at 570 eV, and in HSE06 and DD-PBE0 at 510 eV. (The cutoffs are smooth, and the program's warnings quote their upper ends, 10% higher.) Another method may prefer another site, spin or path than r²SCAN's. DD-PBE0 is PBE0 with 1/ε∞ of exact exchange, here 0.39. A full shell with a wide gap was tested for a magnetic state only in r²SCAN. There is no spin–orbit coupling, and no thermal or zero-point term. A cell's highest filled and lowest empty Kohn–Sham levels are given where they lie at the guest, shifted for its images, which can put them outside the gap.", "cells": "The film is modelled by 6 periodic cells, with no surface, which were chosen from 32 for a low energy, a wide gap and few dangling bonds. First learned NEP potentials quenched them from the melt at a median rate of about 4 K/ps and a chosen density, with springs against gas molecules, and the learned PET-MAD-S 1.6 annealed those. r²SCAN, in an earlier build of our DFT code, then aged each by keeping whichever of over 100 local disturbances lowered it, and r²SCAN+rVV10 relaxed it to zero stress. This record uses 2 of them.", "check_against_measurements": "This film and charge haven't been checked. In the method's main check, which it missed, singly charged ions' barriers in SiO₂ and As₂Se₃ were about a quarter too low. Six looser comparisons were from 56% too low to 31% too high, and four disputed or doubtful measurements were missed by factors of 2 to 9.", "known_errors": "Cells' barriers scatter by a median 21% of their mean. A missed chain leaves a barrier too high, and a missed site too low. Searched twice as hard from another seed, 11 barriers under 2.8 eV moved by a mean of 7% (37% at worst). Higher ones are usually too high: 11 moved by a mean of 12% (39% at worst), mostly downwards. The RPA, at r²SCAN's structures, differed from 113 full shells' barriers by a mean of 4%, and VASP's r²SCAN from 14 barriers by 1%. In cells four times as large, 9 barriers at charge +1 moved by a mean of 1.4%, and 3 other saddles weren't found again. Real films have rarer and deeper traps, and other defects, than a few small cells do.", "film_alone": {"atoms_in_a_cell": {"N": 20, "O": 50, "Si": 40}, "density_g_per_cm3": 2.5, "r²SCAN_permittivity_at_Γ_as_a_median_of_three_cells": {"static": 4.71, "optical": 2.55}, "gap_at_Γ_eV": {"r²SCAN": 4.7, "r²SCAN+rVV10": 4.6, "PBEsol": 4.09, "HSE06": 5.65, "DD-PBE0": 7.7}}, "definitions": "A cell's barrier is the highest top on the lowest chain of hops found that takes the guest from its lowest site to a site at least 10 Å away, and counts from the lowest site. The search, in r²SCAN, pulled the guest from the low sites in many directions, ran elastic bands between some of them, converged the saddles that mattered, and relaxed to both sides of each. The other methods were run only at the first site and r²SCAN's one or two highest tops, so they can miss their own highest. It's that atom's own barrier, with no field and no other defect. The charge is the whole cell's, and the barrier has no correction for its images. The film's strain energy is that of its atoms as they stand, with the guest taken away, over the untouched film. Its lasting change compares the last site with the first, each emptied and relaxed. Two of the film's atoms count as bonded up to 0.33 Å over their covalent radii's sum, unless both are Si, Ge, B or P and they share two or more N, O or C neighbours. A bond is listed as broken or made only if their distance also changes by over 0.5 Å, and a metal's contacts with metals, Si or Ge aren't listed.", "this_charge's_mean_energy_over_the_stablest_at_mid-gap_eV": {"r²SCAN": 0.0, "HSE06": 0.0}, "mean_barrier_eV": {"r²SCAN": 2.26, "r²SCAN+rVV10": 2.27, "PBEsol": 2.32, "HSE06": 2.08, "DD-PBE0": 2.0}, "methods_spread_percent_of_r²SCAN's": 14, "methods_agree_on_the_cells'_order": true, "rates": {"about": "log₁₀ of the rate a second of such a move, from each method's mean barrier, with an assumed prefactor of 10¹³ a second, no field, and the film and the charge unchanged. An error of 0.2 eV is 1.5 powers of ten at 400 °C.", "100 °C": {"r²SCAN": -17.5, "r²SCAN+rVV10": -17.7, "PBEsol": -18.3, "HSE06": -15.1, "DD-PBE0": -14.0, "r²SCAN's_slowest_and_fastest_cells": [-22.7, -12.3]}, "400 °C": {"r²SCAN": -3.9, "r²SCAN+rVV10": -4.0, "PBEsol": -4.4, "HSE06": -2.6, "DD-PBE0": -2.0, "r²SCAN's_slowest_and_fastest_cells": [-6.8, -1.0]}}, "by_cell": {"cell 1": {"search": "348 pulls and 18 bands met 59 sites and 28 converged saddles, in 10,513 force calls, of which the last 4,114 gained little or nothing.", "barrier_eV": {"r²SCAN": 1.87, "r²SCAN+rVV10": 1.91, "PBEsol": 2.14, "HSE06": 1.66, "DD-PBE0": 1.5}, "r²SCAN": {"lowest_site": {"film's_bonds_changed": {"broken": {"Si–N": 1}}, "neighbours_Å": "N 2.03, Si 2.21, N 2.24", "guest's_Bader_charge_e": -0.16, "cell's_moment_μB": 0, "highest_filled_level": {"over_the_film's_valence_edge_eV": 1.03, "share_on_the_guest": 0.5}, "lowest_empty_level": {"over_the_film's_valence_edge_eV": 4.67, "share_on_the_guest": 0.36}, "film's_strain_energy_eV": 2.65, "atoms_within_3.6_Å_of_the_guest_xyz": "N -0.75 0.32 1.86; Si -1.63 -1.43 0.42; N 0.28 -0.46 -2.18; N -1.80 -2.21 -1.12; Si -0.59 -2.03 -2.28; O -2.99 -0.56 0.85; Si -0.47 0.93 -3.01; Si -2.44 0.34 2.11; Si 1.78 -1.46 -2.29; N -0.93 2.40 -2.15; O 2.97 -0.94 -1.31; O -1.64 -2.68 1.47; Si -0.62 -0.01 3.52"}, "highest_top": {"distance_from_the_lowest_site_Å": 7.4, "film's_bonds_changed_since_then": {"made": {"Si–N": 1}}, "neighbours_Å": "O 2.44, Si 2.56, O 2.63", "guest's_Bader_charge_e": 0.06, "cell's_moment_μB": 0, "highest_filled_level": {"over_the_film's_valence_edge_eV": 2.52, "share_on_the_guest": 0.92}, "lowest_empty_level": {"over_the_film's_valence_edge_eV": 4.36, "share_on_the_guest": 0.4}, "film's_strain_energy_eV": 0.24, "atoms_within_3.6_Å_of_the_guest_xyz": "O -0.88 1.55 -1.68; Si 0.24 -2.52 -0.34; O -1.02 -2.32 0.70; O 1.69 -2.02 0.26; O -0.07 -2.13 -1.89; Si -0.24 0.98 -3.07; O 1.33 0.53 -2.94; Si -2.37 2.26 -1.48"}, "hops": [{"top_eV": 1.44, "neighbours_at_the_top_Å": "N 2.26, Si 2.30, N 2.59", "next_site_eV": 1.11, "neighbours_there_Å": "N 2.00, Si 2.21, O 2.42", "guest_moves_Å": 4.7, "film's_largest_move_Å": 1.4, "lesser_sites_passed": 1}, {"top_eV": 1.71, "top_is": "the highest point of a pull or a band, as no saddle converged", "neighbours_at_the_top_Å": "N 2.52, O 2.62, O 2.65, Si 3.02", "next_site_eV": 1.5, "neighbours_there_Å": "O 2.30, O 2.32", "guest_moves_Å": 2.6, "film's_largest_move_Å": 0.7, "lesser_sites_passed": 1}, {"top_eV": 1.87, "neighbours_at_the_top_Å": "O 2.44, Si 2.56, O 2.63", "next_site_eV": 0.98, "neighbours_there_Å": "N 2.13, Si 2.31", "guest_moves_Å": 5.3, "film's_largest_move_Å": 0.2, "lesser_sites_passed": 3}, {"top_eV": 1.52, "neighbours_at_the_top_Å": "Si 2.50, O 2.58, N 2.65", "next_site_eV": 1.47, "neighbours_there_Å": "N 2.51, Si 2.57, O 2.59, Si 2.61", "guest_moves_Å": 2.2, "film's_largest_move_Å": 0.2}], "film's_bonds_changed_at_the_end": {"made": {"Si–N": 1}}, "lasting_change_in_the_film_eV": 0.0}}, "cell 2": {"search": "178 pulls and 18 bands met 47 sites and 8 converged saddles, in 5,507 force calls, of which the last 3,919 gained little or nothing.", "barrier_eV": {"r²SCAN": 2.65, "r²SCAN+rVV10": 2.64, "PBEsol": 2.5, "HSE06": 2.5, "DD-PBE0": 2.5}, "r²SCAN": {"lowest_site": {"film's_bonds_changed": {"broken": {"Si–N": 1}}, "neighbours_Å": "N 2.06, Si 2.23, O 2.32", "guest's_Bader_charge_e": -0.11, "cell's_moment_μB": 0, "highest_filled_level": {"over_the_film's_valence_edge_eV": 0.51, "share_on_the_guest": 0.5}, "lowest_empty_level": {"over_the_film's_valence_edge_eV": 3.35, "share_on_the_guest": 0.4}, "film's_strain_energy_eV": 2.34, "atoms_within_3.6_Å_of_the_guest_xyz": "N -1.77 0.68 -0.81; Si 0.70 2.01 0.63; O 1.99 -0.66 1.00; O -1.07 -2.62 0.55; O 1.31 1.61 2.08; O 1.86 -2.09 -1.03; Si -2.91 -0.59 -0.71; O 1.83 2.58 -0.35; Si 2.28 0.35 2.30; Si -1.88 1.91 -1.96; O -3.08 -1.05 0.86; O -0.26 3.27 0.95; Si 2.95 -1.74 0.12; O -0.47 2.18 -2.77"}, "highest_top": {"distance_from_the_lowest_site_Å": 8.0, "film's_bonds_changed_since_then": {"made": {"Si–N": 1}}, "neighbours_Å": "O 2.39, Si 2.50, O 2.65", "guest's_Bader_charge_e": 0.07, "cell's_moment_μB": 0, "highest_filled_level": {"over_the_film's_valence_edge_eV": 2.05, "share_on_the_guest": 0.87}, "film's_strain_energy_eV": 0.49, "atoms_within_3.6_Å_of_the_guest_xyz": "O 0.94 1.03 1.93; Si 1.83 1.58 0.64; O -0.81 -0.35 -2.50; O -1.00 -2.28 1.09; O 0.65 -2.17 -1.51; O 2.49 0.99 -0.76; O 0.94 2.82 0.09; Si 0.32 -0.03 2.98; O -1.30 0.05 2.81; O 0.94 -1.46 2.59; Si 0.41 -1.36 -2.87; N -1.86 2.30 1.32; Si 0.46 -2.74 1.69; Si -0.46 3.29 0.75"}, "hops": [{"top_eV": 1.5, "neighbours_at_the_top_Å": "N 2.12, O 2.34, Si 2.36, Si 2.55", "next_site_eV": 0.17, "neighbours_there_Å": "N 2.04, O 2.19, Si 2.21", "guest_moves_Å": 1.0, "film's_largest_move_Å": 1.3}, {"top_eV": 2.65, "neighbours_at_the_top_Å": "O 2.39, Si 2.50, O 2.65", "next_site_eV": 1.89, "neighbours_there_Å": "N 2.10, O 2.26, Si 2.38", "guest_moves_Å": 10.4, "film's_largest_move_Å": 0.9, "lesser_sites_passed": 7}], "film's_bonds_changed_at_the_end": {"made": {"Si–N": 1}}, "lasting_change_in_the_film_eV": 0.0}}}, "run_times": ["further relaxations at one charge, in r²SCAN at the searches' cutoff, in our DFT code, 2 runs (111 atoms): 83 to 109 s each on one H100.", "a stretch of the search for hops, in r²SCAN at the searches' cutoff, in our DFT code, 2 runs (111 atoms): 720 to 1,374 s each on one H100.", "bands that could complete a lower chain, in r²SCAN at the searches' cutoff, in our DFT code, 2 runs (111 atoms): 38 to 56 s each on one H100.", "single points in r²SCAN, with the search for lower states, in our DFT code, 5 runs (110 to 111 atoms): 160 to 767 s each on 8 vCPUs (AMD EPYC 9755).", "single points in r²SCAN, then r²SCAN+rVV10, then PBEsol, with the search for lower states, in our DFT code, 5 runs (111 atoms): 149 to 315 s each on 8 vCPUs (AMD EPYC 9755).", "single points in HSE06, then DD-PBE0, with the search for lower states, in our DFT code, 5 runs (111 atoms): 30 to 45 s each on one H100.", "relaxations of the film with the guest taken out, in r²SCAN at the searches' cutoff, in our DFT code, 2 runs (110 atoms): 137 to 163 s each on 4 vCPUs (AMD EPYC 9755)."]}